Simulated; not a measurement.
{"formula": "Ba3CoTa2O9", "space_group": "P-3m1", "property": "magnetic ground state among collinear orders", "method": {"name": "r²SCAN+U (U = 2.3 eV on Co)", "program": "dft", "known_error": "On oxides and halides with a U in our tests, it told rightly whether a magnet has a net moment or is an antiferromagnet in 158 of 184, missed measured ordered moments by 0.3 μB on average, and gave an order to 10 of 11 that really have none. Its competing phases and elements may have used one too. Put on one zero, their energies agreed within 0.13 meV per atom in nine of ten, but about one magnetic run in fifty ended in another state."}, "notes": ["The moments are spins alone, and a site's is that within a sphere whose radius is about 0.4 of its atom's shortest bond.", "A label such as O2 counts that element's sites, in the structure's order.", "The values with spin–orbit coupling rest on a further run, with no atom moved and the spins started along c. All the others leave it out.", "In our tests on oxides, the gap in r²SCAN with a U missed measured ones by 0.5 eV on average, and was about as often too wide as too narrow.", "The nearest spins form triangles, whose three spins can't all be opposed. So a non-collinear order, which this search leaves out, may be lower."], "caution": "Some of these results are doubtful; see the notes after them.", "values": {"magnetic_order": "antiferromagnetic", "kind_of_order_is_decided_in_this_method": false, "net_moment_μB_per_formula_unit": 0.0, "site_moments_μB": {"Co": [2.65, -2.65], "O2": [0.03, -0.03]}, "with_spin_orbit": {"sizes_of_spin_moments_μB": {"Co": 2.65}}, "without_it_on_the_same_k_points": {"sizes_of_spin_moments_μB": {"Co": 2.65}}, "list_of_orders": [{"order": "the ground state's order (spins opposed in 2/3 of the Co–Co pairs at 5.78 Å and none at 7.12 Å)", "energy_meV_per_magnetic_atom": -0.4}, {"order": "spins opposed in none of the Co–Co pairs at 5.78 Å and all at 7.12 Å", "energy_meV_per_magnetic_atom": -0.3}, {"order": "spins opposed in 2/3 of the Co–Co pairs at 5.78 Å and all at 7.12 Å", "energy_meV_per_magnetic_atom": -0.3}, {"order": "parallel spins", "energy_meV_per_magnetic_atom": 0}]}, "measured": ["Measured: saturation moment per atom 0.1033 μB (hexagonal (trigonal) triple perovskite, powder, 2.1 K, magnetisation isotherm)."], "structure": {"cell": {"a": 5.781, "c": 7.12}, "sites": [["Ba", "1a", 0, 0, 0], ["Ba", "2d", "1/3", "2/3", 0.3386], ["Co", "1b", 0, 0, 0.5], ["Ta", "2d", "1/3", "2/3", 0.8245], ["O", "3e", 0.5, 0, 0], ["O", "6i", 0.1724, 0.8276, 0.6763]], "relaxed_in": "r²SCAN+U (U = 2.3 eV on Co)", "starting_structure": "a calculated one from the Materials Project"}, "ground_state": {"method": "r²SCAN+U", "program": "dft", "energy_above_hull_meV_per_atom": 0}, "notes_on_the_results": {"notes": ["By their coarse meshes of k-points, the list's energies can be several meV off.", "The lowest orders that were compared lie within 1 meV per magnetic atom of each other, so in this method the crystal would order only below about 10 K, if at all, unless other pairs of spins couple more strongly.", "The magnetic order is undecided, since the lowest states are too close to rank with confidence. One of them has a net moment of 3.0 μB per formula unit, and the values are for another. Spins are opposed in 2/3 of the Co–Co pairs at 5.78 Å and in none at 7.12 Å. The spins form alternating (100) layers, 5.0 Å apart.", "This is the lowest state found from five collinear starts. The list's distances and energies, per Co, are from rougher runs with fewer k-points, on the structure relaxed from parallel spins. With the full k-points, and relaxed only where that promised a gain, this state lies 0.4 meV per Co below parallel spins. Relaxing this order promised next to no gain, so its structure is the one to which the parallel start relaxed. The gap depends on the order: in r²SCAN+U and on the same k-points, another state, with a net moment of 3.0 μB per formula unit, has a gap that is 0.31 eV narrower. The list leaves out the state without moments, which lies at +2560.", "The electrons with a U may settle in several states, and this is the lowest that a search found in this cell."]}}